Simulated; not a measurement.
{"formula": "InZrTe", "space_group": "P4/nmm", "property": "optical response and colour of a metal", "method": {"name": "r²SCAN", "program": "dft", "known_error": "In our tests on 21 metals, its reflectance near 633 nm missed the measured one by 4 percentage points in the median, but by 19 to 28 in copper, TiN and AuAl₂, and in an earlier test by 38 in VN."}, "notes": ["The spectrum is that of independent particles, without local fields or spin–orbit coupling. The free electrons' damping isn't calculated, but taken as 0.1 eV. The transitions between bands are smeared by 0.1 eV, and their lifetimes, which would smooth peaks and dips, are left out.", "A reflectance is a flat surface's at normal incidence, and the colour is that of its mirror reflection in daylight. They and ε are means over polarisations. The film is free-standing and has that mean ε, and the sunlight is AM1.5G. The sphere is far smaller than the wavelength, and a value for a range is a mean over photon energy. The dip is the lowest clear local minimum from 390 to 750 nm, and its place is only rough.", "The lowest plasmon is taken as the first energy at which ε₁ rises through zero with an ε₂ under 2, or under 5 if that zero is sharp. The strongest peak of energy loss can lie far higher. Over 8 eV ε₁ often grazes zero, so the plasmon can be many eV wide, and another zero could have counted. Its energy hasn't been tested against measurement."], "structure": {"origin_choice": 2, "cell": {"a": 4.038, "c": 8.953}, "sites": [["In", "2a", 0.75, 0.25, 0], ["Zr", "2c", 0.25, 0.25, 0.2708], ["Te", "2c", 0.25, 0.25, 0.6232]], "relaxed_in": "r²SCAN", "starting_structure": "a calculated one from the Alexandria database"}, "values": {"unscreened_plasma_energy_of_free_electrons_eV": 4.18, "least_unscreened_plasma_energy_over_polarisations_eV": 2.7, "polarisation_of_plasmon_and_onset": "across c", "lowest_plasmon_eV": 15.84, "interband_onset_eV": null, "reflectance_percent": {"450 nm": 43, "550 nm": 39, "633 nm": 37, "650 nm": 37}, "permittivity_at_633_nm": {"ε1": 7.9, "ε2": 10}, "dip_in_reflectance": {"wavelength_nm": 650, "reflectance_percent": 37}, "interband_ε2": {"0.5 eV": 17, "0.75 eV": 17, "1 eV": 21, "1.25 eV": 13, "1.5 eV": 12, "2 eV": 10, "3 eV": 17, "5 eV": 9.4}, "colour_CIELAB": {"L*": 69, "a*": 0, "b*": -5, "C*": 5}, "sunlight_absorbed_by_an_opaque_piece_percent": 53, "daylight_through_a_10_nm_film_percent": 35, "width_of_hyperbolic_range_eV": 0.0, "absorption_of_a_small_sphere_in_water_um2_per_um3": {"400 to 700 nm": 10, "700 to 1350 nm": 8.5}, "mean_interband_ε2_from_800_to_2500_nm": 16}, "ground_state": {"method": "r²SCAN", "program": "dft", "energy_above_hull_meV_per_atom": 55, "magnetic_order": "none"}, "notes_on_the_results": {"notes": ["The free electrons' plasma energy is 4.18 eV (4.7 across c and 2.7 along c). The plasmon is given for light polarised across c, where the crystal conducts best. That polarisation's ε₁ first rises through zero at 1.37 eV, but with an ε₂ of 9.5 that is too damped to count as a plasmon. The lowest zero that is sharp, or has little loss, is the plasmon at 15.84 eV.", "Up to 8 eV, the mean ε₂ of the transitions between bands has local peaks of 22 at 1.0 eV and 21 at 3.2 eV. For light polarised across c, the ε₂ of the transitions between bands is already over 1 at 0.3 eV, the lowest energy that is looked at, so no onset is given. A clear window, in which it stays under 1 just above the plasmon, is looked for only where the plasmon lies under 5 eV.", "At 633 nm, depending on the polarisation, it reflects 35% across c and 39% along c, a contrast of 4 points.", "Between 0.5 and 5 eV, a small sphere of it in water absorbs with its most prominent peak at 1.32 eV, where its cross-section for each volume is 11 μm² per μm³ and ε is −1.8 + 9.5i for the polarisation that absorbs most. By 5 eV that cross-section has risen further, to 55. The sphere's plasmon needs ε₁ near −3.5 and a small ε₂.", "From 0.55 eV to 1.37 eV, ε₁ is negative for one polarisation and positive for another, and that is the widest of several such stretches. But to count as hyperbolic it has to be larger in size than ε₂ in both, and no such range is 0.05 eV wide. Within that stretch it comes nearest at 1.00 eV, where ε is −11 + 23i across c and 10 + 22i along c."]}, "run_times": {"this_property": ["r²SCAN single point with independent-particle optics (6 atoms, 384 k-points, 192-point k-mesh for the optics, 94 bands, k·p interpolation between the k-points): 53 s on 4 vCPUs (AMD EPYC)."]}}